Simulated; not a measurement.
{"material": "amorphous Ge₁₈Se₄₉Te₂₂S₁₁", "family": "selector and phase-change alloys", "design": {"base": "Se", "second": "S", "second_percent": 11, "third": "Te", "third_percent": 22, "fourth": "Ge", "fourth_percent": 18}, "nominal_atomic_percent": {"Ge": 18.0, "S": 11.0, "Se": 49.0, "Te": 22.0}, "method": "One cell of this glass, which learned potentials quenched from the melt and DFT then relaxed. One cell's values scatter about the glass's. The melts were cooled under a load, which was chosen to bring six trial glasses near their measured densities. So fast a quench leaves more disorder than a real glass has, and the composition may really crystallise or unmix. VASP then calculated the cells in r²SCAN+rVV10 at one k-point, without spin. A cell counts as relaxed if no force is over 0.15 eV/Å. A learned potential proposes how the ions follow a strain or a field, and directions in which it slides are pinned. That can leave one cell's modulus a fifth too high. The moduli are Voigt's averages, an upper bound. Neighbours are counted within 0.4 Å of the sum of their covalent radii but not across four-membered rings, and their means are over the atoms. The mean bond length averages each kind of bond's median. The formation energy is from the elements' crystals and molecules, whose runs had their own cutoff and k-meshes, with no correction. The electrons' responses are plain r²SCAN's. The spectrum is of independent electrons on a finer mesh, with the empty bands raised by HSE06's shift. Tauc's line is fitted where α is 100,000 to 400,000 per cm. The index is at 1550 nm, from that spectrum alone. The index leaves out the defects' absorption, below the Tauc gap or under 0.25 eV in r²SCAN. A nearly gapless cell's index can be a fifth from the others'.", "check_against_measurements": {"summary": "Against measurements on chalcogenide films and glasses, this method's mean error, and its root-mean-square error in a change, were: density 3% low and 4% (32 cases, and 1 with no value); Young's modulus 14% low and 20% (32 cases); index 7% high and 11% (18 cases); dielectric constant κ 4% high and 24% (8 cases, and 2 with no value); Tauc gap 22% low and 29% (27 cases). Over amorphous materials of all sorts, they were 1% high and 2% for 50 bond lengths, and 1% high and 13% for 53 coordination numbers. Between like materials the Tauc gap did no better than predicting no change. There were too few cases to judge dielectric constant κ. No formation energy or thermal conductivity was compared.", "properties": {"density": {"bar": "met", "least_change_taken_as_resolved": "10%"}, "Young's modulus": {"bar": "missed, with an error in a change of 20%, against a bar of 13% and 44% for predicting no change", "least_change_taken_as_resolved": "22%"}, "refractive index": {"bar": "missed, with an error in a change of 11%, against a bar of 3.5% and 22% for predicting no change", "least_change_taken_as_resolved": "13%"}, "mean bond length": {"bar": "missed, with an error in a change of 2.7% among films, against a bar of 2% and 22% for predicting no change", "least_change_taken_as_resolved": "4%"}, "mean coordination number": {"bar": "missed, with an error in a change of 13% (15% among films), against a bar of 10% and 69% for predicting no change", "least_change_taken_as_resolved": "17%"}}, "failed": {"Tauc gap, between like materials": "an error in a change of 29%, against a bar of 9% and 24% for predicting no change"}}, "atoms_in_the_cell": {"Ge": 18, "S": 11, "Se": 49, "Te": 22}, "density_g_per_cm3": 4.439, "youngs_modulus_gpa": 16.08, "mean_coordination": 2.36, "mean_bond_length_angstrom": 2.426, "formation_energy_ev_per_atom": -0.084, "static_dielectric_constant": 11.333, "refractive_index": 2.823, "tauc_gap_ev": 1.329, "bulk_modulus_gpa": 13.236, "shear_modulus_gpa": 6.196, "electronic_dielectric_constant": 8.584, "hse06_gap_between_levels_at_gamma_ev": 0.596, "failures": [], "structure_from_the_learned_potential": {"cubic_cell_side_angstrom": 14.609, "positions_angstrom": {"Ge": [[3.92, 6.727, 3.978], [13.505, 9.594, 4.705], [2.886, 13.472, 6.661], [12.963, 0.718, 12.795], [3.555, 5.966, 0.739], [8.621, 4.259, 8.43], [8.114, 10.787, 10.87], [9.252, 9.166, 8.632], [4.382, 5.732, 12.078], [8.672, 14.222, 2.429], [1.591, 7.972, 5.454], [10.916, 11.717, 3.663], [4.89, 11.213, 8.923], [6.163, 9.7, 6.636], [8.381, 0.708, 7.756], [0.181, 1.724, 9.76], [10.246, 14.566, 5.558], [10.205, 1.169, 14.01]], "S": [[11.838, 12.345, 1.758], [3.683, 4.914, 2.725], [8.134, 14.03, 5.956], [2.497, 8.352, 3.434], [6.284, 11.816, 7.302], [4.183, 4.408, 13.887], [14.06, 7.463, 5.13], [13.972, 2.406, 11.76], [9.402, 11.35, 9.123], [9.07, 11.563, 12.732], [9.004, 14.098, 0.237]], "Se": [[10.705, 1.212, 7.516], [6.149, 7.578, 3.769], [8.906, 3.186, 13.825], [0.117, 10.315, 2.755], [2.177, 8.73, 10.956], [2.64, 0.639, 0.403], [7.578, 14.068, 9.58], [8.145, 8.447, 10.601], [14.49, 13.502, 12.904], [1.629, 9.758, 7.076], [14.165, 14.205, 9.039], [5.93, 0.449, 12.951], [2.897, 12.513, 8.908], [3.098, 3.941, 8.973], [10.827, 0.213, 11.914], [3.867, 11.446, 1.21], [6.417, 0.248, 2.822], [7.512, 10.873, 14.164], [4.687, 8.038, 12.626], [3.101, 6.276, 6.164], [13.733, 3.634, 8.767], [2.529, 5.594, 10.561], [10.017, 3.129, 10.039], [7.034, 5.865, 9.157], [11.471, 8.443, 8.118], [3.069, 11.886, 4.936], [4.826, 0.292, 6.601], [1.966, 1.235, 4.266], [10.073, 5.206, 6.825], [10.348, 0.978, 3.415], [10.546, 6.323, 3.1], [5.848, 11.546, 11.077], [11.753, 12.78, 5.618], [8.592, 11.99, 3.297], [11.363, 6.175, 8.608], [12.355, 1.55, 0.324], [8.204, 8.525, 6.602], [11.189, 9.433, 4.267], [10.966, 6.702, 0.783], [13.035, 10.348, 13.29], [0.744, 3.077, 1.414], [2.594, 1.838, 9.811], [7.085, 2.687, 7.526], [5.496, 9.787, 4.359], [8.541, 9.432, 1.071], [9.801, 4.114, 3.315], [4.594, 8.926, 8.275], [14.138, 10.832, 6.651], [1.364, 6.753, 0.282]], "Te": [[5.294, 7.905, 0.512], [0.035, 8.41, 9.579], [0.325, 4.114, 6.618], [12.972, 3.107, 4.908], [6.665, 4.76, 11.434], [0.375, 4.57, 14.014], [2.966, 13.453, 2.62], [11.501, 8.602, 12.338], [13.413, 11.946, 11.241], [8.523, 7.038, 0.117], [2.435, 11.076, 12.01], [3.42, 14.339, 12.851], [7.211, 4.167, 3.442], [1.87, 10.421, 0.013], [6.329, 1.469, 10.687], [6.467, 2.398, 1.482], [13.332, 6.757, 11.398], [14.139, 12.754, 2.455], [10.4, 4.459, 12.184], [0.669, 0.228, 6.487], [13.556, 4.489, 2.676], [3.891, 2.36, 5.442]]}}, "structure_relaxed_by_dft": {"cubic_cell_side_angstrom": 14.61, "positions_angstrom": {"Ge": [[3.982, 6.808, 3.867], [13.458, 9.455, 4.63], [2.811, 13.549, 6.626], [12.908, 0.619, 12.9], [3.584, 6.082, 0.581], [8.724, 4.34, 8.399], [8.131, 10.891, 10.899], [9.278, 9.171, 8.697], [4.551, 5.837, 11.936], [8.688, 14.324, 2.502], [1.627, 7.994, 5.394], [10.785, 11.658, 3.736], [4.986, 11.228, 8.826], [6.238, 9.633, 6.594], [8.332, 0.827, 7.82], [0.552, 1.651, 10.091], [10.177, 14.567, 5.623], [10.167, 1.29, 14.073]], "S": [[11.78, 12.346, 1.864], [3.707, 5.013, 2.576], [8.026, 14.188, 5.991], [2.566, 8.458, 3.401], [6.415, 11.763, 7.223], [4.187, 4.5, 13.722], [14.109, 7.361, 5.114], [14.175, 2.243, 12.034], [9.393, 11.391, 9.102], [9.014, 11.746, 12.766], [8.939, 14.222, 0.289]], "Se": [[10.708, 1.193, 7.564], [6.234, 7.601, 3.605], [8.964, 3.36, 13.86], [14.596, 10.114, 2.629], [2.245, 8.708, 10.741], [2.034, 0.472, 0.137], [7.542, 14.139, 9.616], [8.184, 8.533, 10.7], [14.239, 13.254, 12.897], [1.638, 9.821, 6.948], [14.535, 14.087, 9.355], [5.61, 0.18, 13.062], [3.083, 12.65, 8.849], [3.48, 3.849, 9.005], [10.752, 0.357, 11.95], [3.877, 11.523, 1.094], [6.45, 0.404, 2.93], [7.486, 10.937, 14.174], [4.72, 8.15, 12.515], [3.189, 6.321, 6.068], [14.092, 3.481, 8.968], [2.829, 5.71, 10.266], [10.04, 3.155, 10.05], [7.261, 6.055, 9.117], [11.504, 8.466, 8.16], [3.308, 12.184, 4.802], [4.204, 0.91, 6.702], [1.203, 0.868, 4.037], [10.243, 5.169, 6.759], [10.476, 0.946, 3.488], [10.482, 6.296, 3.186], [5.822, 11.552, 11.027], [11.489, 12.613, 5.775], [8.485, 12.074, 3.314], [11.514, 6.155, 8.525], [12.33, 1.601, 0.395], [8.259, 8.409, 6.671], [11.112, 9.348, 4.279], [11.044, 6.75, 0.893], [12.807, 9.973, 13.649], [0.742, 3.116, 1.452], [2.932, 1.967, 10.377], [7.099, 2.825, 7.573], [5.687, 9.8, 4.292], [8.602, 9.528, 1.051], [9.672, 4.098, 3.276], [4.586, 8.949, 8.197], [14.097, 10.789, 6.491], [1.385, 6.893, 0.215]], "Te": [[5.348, 8.001, 0.385], [0.149, 8.227, 9.385], [0.71, 3.955, 6.81], [13.256, 3.049, 5.133], [6.891, 4.919, 11.399], [0.322, 4.679, 14.098], [2.99, 13.63, 2.372], [11.627, 8.101, 12.428], [12.762, 11.618, 11.649], [8.629, 7.12, 0.127], [2.197, 11.065, 11.846], [3.061, 14.24, 12.642], [7.086, 4.31, 3.187], [1.823, 10.53, 14.538], [6.511, 1.458, 11.1], [6.393, 2.39, 1.36], [13.618, 6.554, 11.307], [14.027, 12.574, 2.656], [10.581, 4.442, 12.198], [0.376, 14.548, 6.818], [13.5, 4.389, 2.805], [3.314, 2.041, 4.602]]}}, "run_times": ["melt and quench on a learned NEP in LAMMPS, and an anneal on PET-MAD-S 1.6, 6 runs (100 atoms): 700 to 916 s each on 4 vCPUs (AMD EPYC, Intel Xeon).", "r²SCAN+rVV10 relaxation in VASP, 6 runs (100 atoms): 911 to 3,600 s each on 16 vCPUs (AMD EPYC, Intel Xeon).", "r²SCAN response to a field in VASP, 3 runs (100 atoms): 2,298 to 3,176 s each on 16 vCPUs (AMD EPYC, Intel Xeon).", "r²SCAN+rVV10 force constants in VASP, 3 runs (100 atoms): 703 to 890 s each on 16 vCPUs (AMD EPYC, Intel Xeon).", "r²SCAN+rVV10 elastic constants in VASP, 6 runs (100 atoms): 1,011 to 1,523 s each on 16 vCPUs (AMD EPYC, Intel Xeon).", "HSE06 levels in VASP, 4 runs (100 atoms): 265 to 299 s each on 16 vCPUs (AMD EPYC).", "r²SCAN optical spectrum in VASP, 4 runs (100 atoms): 673 to 1,048 s each on 16 vCPUs (AMD EPYC, Intel Xeon).", "r²SCAN response to a field in VASP, with no result: 131 s on 16 vCPUs (AMD EPYC)."]}